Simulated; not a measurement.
{"formula": "AuTeCl7", "space_group": "P-1", "property": "spin–orbit splittings at the band edges", "method": {"name": "r²SCAN with spin–orbit coupling", "program": "dft", "known_error": "In our tests on 11 semiconductors with no atom heavier than tellurium, r²SCAN's split-off energies were typically 5% under the measured ones (in Carrier and Wei, arXiv:cond-mat/0403409), while its gaps are usually too narrow, and its spin splittings have had only one test against measurement (Sakano et al., arXiv:1205.3005)."}, "notes": ["The bands, and so the gap, were made self-consistent with spin–orbit coupling, with no atom moved.", "The crystal has an inversion, which with time reversal keeps every level twofold, so no band's spins are split.", "Coordinates of k are in the reciprocal axes of the conventional cell."], "caution": "The crystal's structure or ground state is in some doubt; see the notes after the results.", "values": {"r²SCAN_gap_without_the_coupling_eV": 1.66, "r²SCAN_gap_with_the_coupling_eV": 1.67, "valence_top_at": "zone-boundary point k = (0.5, 0, 0.5)", "conduction_bottom_at": "near k = (0, 0.25, 0.25)", "valence_spin_splitting_meV": 0, "valence_spin_splitting_coefficient_α_eV_Å": 0, "conduction_spin_splitting_meV": 0, "conduction_spin_splitting_coefficient_α_eV_Å": 0}, "structure": {"cell": {"a": 7.486, "b": 7.194, "c": 9.544, "alpha": 76.7, "beta": 89.74, "gamma": 89.27}, "sites": [["Au", "2i", 0.0692, 0.265, 0.4681], ["Te", "2i", 0.3165, 0.7176, 0.2284], ["Cl", "2i", 0.0469, 0.155, 0.7138], ["Cl", "2i", 0.0905, 0.3806, 0.2233], ["Cl", "2i", 0.1921, 0.798, 0.9988], ["Cl", "2i", 0.2296, 0.7902, 0.5516], ["Cl", "2i", 0.3681, 0.3236, 0.4838], ["Cl", "2i", 0.424, 0.4098, 0.8514], ["Cl", "2i", 0.4314, 0.0216, 0.2085]], "relaxed_in": "r²SCAN+rVV10", "starting_structure": "a measured one from the Crystallography Open Database"}, "ground_state": {"method": "r²SCAN+rVV10", "program": "dft", "energy_above_hull_meV_per_atom": 0, "magnetic_order": "none"}, "notes_on_the_results": {"notes": ["Without the coupling, neither edge is a threefold level that lies clear of the other bands, so no split-off energy is given.", "The remaining notes are on the crystal's structure and ground state.", "The crystal's relaxation moved far from the starting structure.", "Its cell's b ends 7% shorter than in the measured structure from which it began. The calculation leaves out thermal and zero-point expansion.", "In our tests on crystals of molecules, so narrow a gap in r²SCAN+rVV10 was typically 25 to 40% narrower than HSE06's."]}, "run_times": {"this_property": ["r²SCAN single point (18 atoms, 24 k-points): 14 s on 4 vCPUs (AMD EPYC).", "r²SCAN single point (18 atoms, 90 k-points): 16 s on 16 vCPUs (AMD EPYC).", "r²SCAN single point with band energies, 3 runs (18 atoms, 24 k-points): from 9 s (bands at 30 k-points) to 19 s (bands at 108 k-points) on 16 vCPUs (AMD EPYC), summing to 40 s.", "r²SCAN+SOC single point with band energies (18 atoms, 24 k-points, with a search for the band edges over many further k-points): 26 s on 16 vCPUs (AMD EPYC).", "Together these used 23 vCPU-minutes."]}}